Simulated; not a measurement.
{"formula": "Ag2MgF4", "space_group": "I4/mmm", "property": "effective masses", "method": {"name": "r²SCAN without spin–orbit coupling or phonons, as the bare bands' conductivity masses, averaged over each edge's carriers at 300 K", "program": "The DFT code and BoltzTraP2 26.3.1"}, "notes": ["A carrier's mass is the harmonic mean over directions.", "The distance to the next band is the least at one k-point, among the states within 0.1 eV of the edge.", "Coordinates of k are in the reciprocal axes of the conventional cell.", "The remaining notes are on the crystal's structure and ground state.", "r²SCAN puts Cu's and Ag's filled d levels too high, so such a compound's gap is typically 1 to 2 eV too narrow, and can close."], "caution": "Some of these results are doubtful; see the notes after them.", "values": {"electron_mass_mₑ": 0.5, "electron_masses_by_direction_mₑ": {"in the ab plane": 0.52, "along c": 0.47}, "electron_density_of_states_mass_mₑ": 0.5, "effective_density_of_conduction_states_at_300_K_per_cm3": 8.8e+18, "conduction_bottom_at": "Γ", "distance_to_the_next_conduction_band_eV": 4.03, "hole_mass_mₑ": 6.9, "hole_masses_by_direction_mₑ": {"in the ab plane": 5.0, "along c": 28}, "hole_density_of_states_mass_mₑ": 21, "effective_density_of_valence_states_at_300_K_per_cm3": 2.5e+21, "valence_top_at": "near k = (0.52, 0, 0)", "distance_to_the_next_valence_band_eV": 0.03}, "structure": {"cell": {"a": 3.872, "c": 12.28}, "sites": [["Ag", "4e", 0, 0, 0.3482], ["Mg", "2a", 0, 0, 0], ["F", "4c", 0, 0.5, 0], ["F", "4e", 0, 0, 0.1616]], "relaxed_in": "r²SCAN", "starting_structure": "a calculated one from the Alexandria database"}, "ground_state": {"method": "r²SCAN", "program": "dft", "energy_above_hull_meV_per_atom": 37, "magnetic_order": "none"}, "notes_on_the_results": {"notes": ["The gap of these bands, 1.92 eV, is well under HSE06's with spin–orbit coupling, 3.33, so their edges may be other states than the real ones, or have other shapes."], "on_the_method": {"known_error": "We have no test on bands as narrow as its holes', whose masses depend strongly on the functional, and whose real carriers often hop as small polarons."}}, "run_times": {"this_property": ["r²SCAN single point with band energies, 6 runs (7 atoms, 100 k-points): from 4 s (bands at 16 k-points) to 23 s (bands at 320 k-points) on 4 vCPUs (AMD EPYC), summing to 83 s.", "BoltzTraP2, band interpolation and Boltzmann transport (7 atoms, 7 bands, 585 irreducible k-points): 29 s on 4 vCPUs (Intel Xeon).", "Together these used 7.5 vCPU-minutes."]}}